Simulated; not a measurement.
{"material": "Hf₃Ge₂ on CdS(10-10)", "family": "metallic compounds on III–V and II–VI semiconductors", "design": {"semiconductor": "CdS", "face": "(10-10)", "contact": "Hf3Ge2"}, "name": "Hf₃Ge₂ on CdS(10-10)", "semiconductor": "CdS", "semiconductor_face": "(10-10)", "contact": "Hf3Ge2", "contact_structure": "U₃Si₂ type", "contact_space_group": "P4/mbm", "spin": "none, so any magnetic order is left out", "terminating_element": null, "segregated_element": null, "method": "Periodic cells of alternating semiconductor and contact, each with two interfaces and its own orientation of the contact, which takes the strain. The learned potential PET-MAD chose each cell's endings and arrangement. Our DFT code then relaxed all but the semiconductor's middle in r²SCAN (PAW, 480 eV). A barrier joins r²SCAN's Fermi level to the bulk's HSE06 band edges through the electrostatic potential in that middle, with spin–orbit coupling in the valence edge. It and the interface energy are means of the cell's two interfaces. The interface energy is against the bulk semiconductor and the strained contact, whose strain energy is the learned potential's, at the chemical potentials given, and against the pure element for any added atoms. A relaxation has settled once its forces are under 0.12 eV/Å and the next step promises under 0.03 eV, or once they are under 0.35 eV/Å and two steps have gained under 0.03 eV.", "check_against_measurements": {"summary": "This method failed its comparison with measurements on such contacts. Against 47 published barriers of cleanly laid contacts on III–V crystals, nearly all pure metals and two on an antimony-covered face, it was 0.30 eV off (root mean square), and 0.19 eV too low on average. The difference between two contacts on one crystal was 0.22 eV off, which is worse than the 0.17 eV of predicting none, though the difference between two semiconductors under one metal did beat that. These compounds, the ordered alloys and interface energies are unchecked. So these values are this method's, and aren't known to be a real contact's.", "properties": {}}, "notes": ["every interface is clean and at 0 K; the search lets the outer 3 to 4 Å of each crystal mix, which for a reactive metal can take up most or all of the contact, as that may be only 11 Å thick", "the search is short and can miss the lowest arrangement, and the barriers have no image lowering or band bending", "the k-mesh is shifted to leave out the zone's centre, so states at a band's very edge aren't sampled; a negative barrier means that the Fermi level lies in the band, and its size is rough", "VASP supplied the band edges' small steps from the k-mesh to the true extrema, and the spin–orbit shift", "the comparison with measurements above has no II–VI crystal; in a separate one, electron barriers on ZnS, ZnTe and CdTe were nearly 0.4 eV too low"], "caution": "Some of these results are doubtful; see the notes after them.", "electron_barrier_eV": -0.05, "hole_barrier_eV": 2.21, "hse06_band_gap_eV": 2.16, "interface_energy_J_per_m2": -0.34, "values_are": "means over the cells", "cells_without_a_result": 0, "barrier_standard_error_eV": 0.41, "barrier_standard_error_is": "from the difference between a cell's two interfaces", "chemical_potentials_against_the_elements_eV": {"Cd": -0.81, "S": -0.81, "Hf": -0.63, "Ge": -0.95}, "cells": [{"contact_face": "(101)", "contact_strains_percent": [4.0, -4.8], "area_angstrom2": 56.5, "formula": "Cd25Ge14Hf23S31", "electron_barrier_eV": -0.05, "hole_barrier_eV": 2.21, "interface_energy_J_per_m2": -0.34, "rough_electron_barriers_at_the_semiconductors_upper_and_lower_faces_from_the_field_in_its_middle_eV": [0.36, -0.46], "k_mesh": [4, 4, 1], "largest_force_eV_per_angstrom": 0.065, "relaxation_settled": true, "thickest_mixed_layer_angstrom": 1.8, "contact_atoms": 37, "contact_atoms_over_3.6_angstrom_from_the_semiconductors": 18, "structure_from_the_learned_potential": {"lattice_angstrom": [[0.0, 6.778, 0.0], [-8.341, 0.0, 0.0], [4.118, -2.689, 37.361]], "species": ["Hf", "Ge", "Hf", "Ge", "Hf", "Ge", "Hf", "Hf", "S", "Ge", "Hf", "S", "Hf", "S", "S", "Cd", "Cd", "S", "Cd", "S", "Cd", "S", "Cd", "S", "Cd", "S", "Cd", "S", "Cd", "S", "Cd", "S", "Cd", "S", "Cd", "S", "Cd", "S", "Cd", "S", "Cd", "S", "Cd", "S", "Cd", "S", "Cd", "S", "Cd", "S", "Cd", "S", "Cd", "Cd", "S", "S", "S", "S", "Cd", "Cd", "Cd", "Cd", "S", "S", "S", "Hf", "S", "S", "Hf", "Ge", "Hf", "Hf", "Ge", "Hf", "Ge", "Hf", "Ge", "Hf", "Hf", "Ge", "Hf", "Ge", "Hf", "Hf", "Ge", "Hf", "Ge", "Hf", "Hf", "Ge", "Hf", "Ge", "Hf"], "cartesian_positions_angstrom": [[-5.008, 5.384, -14.537], [-0.614, 1.621, -14.444], [-7.951, 4.159, -14.28], [-7.193, 6.657, -13.512], [-2.821, 3.07, -13.443], [-5.739, 3.318, -12.832], [-1.688, 6.421, -12.759], [-4.845, 0.861, -12.283], [-0.585, 4.085, -12.041], [-4.043, 5.142, -11.902], [-8.069, 1.747, -11.736], [-2.671, 1.843, -11.216], [-2.18, 4.297, -10.26], [-0.83, 6.436, -10.14], [-6.162, 1.133, -10.134], [-5.421, 3.69, -10.085], [-6.298, 0.011, -7.837], [-2.174, 4.095, -7.788], [-2.053, 0.004, -7.832], [-6.303, 4.26, -7.822], [-8.341, 3.372, -6.58], [-8.345, 0.839, -6.617], [-4.31, 3.32, -6.534], [-4.147, 0.788, -6.694], [-4.17, 0.003, -4.214], [-4.17, 4.226, -4.214], [-8.341, 0.003, -4.214], [-8.341, 4.226, -4.214], [-6.256, 3.392, -3.01], [-6.256, 0.837, -3.01], [-2.085, 3.392, -3.01], [-2.085, 0.837, -3.01], [-2.085, 0.003, -0.602], [-2.085, 4.226, -0.602], [-6.256, 0.003, -0.602], [-6.256, 4.226, -0.602], [-4.17, 3.392, 0.602], [-4.17, 0.837, 0.602], [-8.341, 3.392, 0.602], [-8.341, 0.837, 0.602], [-8.341, 0.003, 3.01], [-8.341, 4.226, 3.01], [-4.17, 0.003, 3.01], [-4.17, 4.226, 3.01], [-2.085, 3.392, 4.214], [-2.085, 0.837, 4.214], [-6.256, 3.392, 4.214], [-6.256, 0.837, 4.214], [-6.248, 0.054, 6.638], [-6.278, 4.267, 6.569], [-2.074, 0.029, 6.644], [-2.099, 4.239, 6.612], [-8.341, 3.373, 7.74], [-4.21, 3.424, 7.756], [-4.158, 0.858, 7.878], [-8.332, 0.81, 7.902], [-8.187, 4.168, 10.168], [-4.42, 4.275, 10.184], [-4.561, 0.11, 10.362], [-8.0, 6.797, 10.393], [-6.263, 2.426, 10.76], [-2.146, 3.396, 10.821], [-2.085, 0.913, 11.445], [-2.4, 4.656, 13.115], [-7.892, 5.757, 13.17], [-1.656, 0.272, 13.847], [-5.783, 4.022, 14.139], [-7.806, 1.596, 14.483], [-0.456, 3.87, 14.554], [-4.391, 0.617, 14.628], [-3.706, 4.88, 15.169], [-6.723, 6.138, 15.453], [-2.767, 2.329, 15.53], [-5.618, 2.596, 16.175], [-1.284, 5.78, 16.37], [-0.442, 1.512, 16.875], [-7.825, 4.052, 17.18], [-3.465, 0.315, 17.357], [-2.371, 3.685, 17.871], [-6.354, 0.582, 17.944], [-5.427, 4.868, 18.378], [-4.596, 2.354, 18.827], [-0.195, 6.059, 18.99], [-7.401, 2.689, 19.523], [-3.054, 5.743, 19.643], [-2.194, 1.483, 20.092], [-1.28, 3.989, 20.472], [-5.304, 0.283, 20.586], [-4.156, 3.717, 21.142], [-8.109, 0.626, 21.296], [-7.267, 4.888, 21.777], [-6.344, 2.4, 22.161], [-1.963, 6.006, 22.238]]}, "structure_relaxed_in_r2scan": {"lattice_angstrom": [[0.0, 6.778, 0.0], [-8.341, 0.0, 0.0], [4.052, -2.792, 37.362]], "species": ["Hf", "Ge", "Hf", "Ge", "Hf", "Ge", "Hf", "Hf", "S", "Ge", "Hf", "S", "Hf", "S", "S", "Cd", "Cd", "S", "Cd", "S", "Cd", "S", "Cd", "S", "Cd", "S", "Cd", "S", "Cd", "S", "Cd", "S", "Cd", "S", "Cd", "S", "Cd", "S", "Cd", "S", "Cd", "S", "Cd", "S", "Cd", "S", "Cd", "S", "Cd", "S", "Cd", "S", "Cd", "Cd", "S", "S", "S", "S", "Cd", "Cd", "Cd", "Cd", "S", "S", "S", "Hf", "S", "S", "Hf", "Ge", "Hf", "Hf", "Ge", "Hf", "Ge", "Hf", "Ge", "Hf", "Hf", "Ge", "Hf", "Ge", "Hf", "Hf", "Ge", "Hf", "Ge", "Hf", "Hf", "Ge", "Hf", "Ge", "Hf"], "cartesian_positions_angstrom": [[-4.945, 5.453, -14.564], [-0.536, 1.696, -14.516], [-7.896, 4.26, -14.298], [-7.132, 6.738, -13.559], [-2.717, 3.111, -13.465], [-5.669, 3.409, -12.876], [-1.652, 6.53, -12.743], [-4.767, 0.913, -12.343], [-0.632, 4.145, -12.113], [-3.988, 5.195, -11.932], [-7.78, 1.964, -11.875], [-2.612, 1.829, -11.286], [-2.19, 4.256, -10.273], [-0.9, 6.355, -10.09], [-6.118, 1.117, -10.164], [-5.329, 3.678, -10.082], [-6.355, 0.001, -7.873], [-2.232, 4.089, -7.768], [-2.111, 0.019, -7.878], [-6.35, 4.25, -7.816], [-8.402, 3.373, -6.606], [-8.387, 0.834, -6.603], [-4.352, 3.321, -6.558], [-4.198, 0.777, -6.678], [-4.17, 0.003, -4.214], [-4.17, 4.226, -4.214], [-8.341, 0.003, -4.214], [-8.341, 4.226, -4.214], [-6.256, 3.392, -3.01], [-6.256, 0.837, -3.01], [-2.085, 3.392, -3.01], [-2.085, 0.837, -3.01], [-2.085, 0.003, -0.602], [-2.085, 4.226, -0.602], [-6.256, 0.003, -0.602], [-6.256, 4.226, -0.602], [-4.17, 3.392, 0.602], [-4.17, 0.837, 0.602], [-8.341, 3.392, 0.602], [-8.341, 0.837, 0.602], [-8.341, 0.003, 3.01], [-8.341, 4.226, 3.01], [-4.17, 0.003, 3.01], [-4.17, 4.226, 3.01], [-2.085, 3.392, 4.214], [-2.085, 0.837, 4.214], [-6.256, 3.392, 4.214], [-6.256, 0.837, 4.214], [-6.241, 0.06, 6.655], [-6.27, 4.275, 6.56], [-2.065, 0.035, 6.668], [-2.091, 4.247, 6.605], [-8.331, 3.377, 7.742], [-4.205, 3.434, 7.76], [-4.153, 0.87, 7.873], [-8.321, 0.82, 7.908], [-8.171, 4.173, 10.145], [-4.404, 4.279, 10.166], [-4.532, 0.134, 10.394], [-7.998, 6.807, 10.441], [-6.239, 2.482, 10.802], [-2.129, 3.413, 10.879], [-2.066, 0.925, 11.4], [-2.428, 4.74, 13.093], [-7.9, 5.73, 13.187], [-1.654, 0.306, 13.87], [-5.756, 3.993, 14.103], [-7.81, 1.594, 14.54], [-0.548, 3.844, 14.552], [-4.397, 0.63, 14.656], [-3.72, 4.892, 15.163], [-6.708, 6.098, 15.429], [-2.75, 2.329, 15.502], [-5.674, 2.634, 16.159], [-1.293, 5.783, 16.35], [-0.465, 1.502, 16.917], [-7.828, 4.066, 17.173], [-3.46, 0.331, 17.343], [-2.377, 3.705, 17.827], [-6.354, 0.567, 17.922], [-5.422, 4.868, 18.35], [-4.604, 2.352, 18.789], [-0.192, 6.036, 18.977], [-7.413, 2.669, 19.486], [-3.046, 5.738, 19.627], [-2.18, 1.476, 20.034], [-1.294, 3.975, 20.448], [-5.295, 0.295, 20.555], [-4.159, 3.693, 21.106], [-8.094, 0.619, 21.284], [-7.264, 4.877, 21.733], [-6.354, 2.395, 22.143], [-1.945, 6.008, 22.214]]}}], "notes_on_the_results": {"notes": ["in cell 1 the two interfaces together are rich in the semiconductor's anions, as the search could choose among a face's endings and add atoms; a real contact with fewer to draw on could have another barrier", "the chemical potentials given are in the middle of the range that the two crystals allow; the search could add or remove atoms at those, as if from a reservoir, and the interface energy includes what that gained; had the two crystals been their only source, with pure elements left over, the same cells would give about 0.5 J/m², or less if those elements reacted in turn", "at electron barriers under 0.18 eV the Fermi level is inside r²SCAN's own conduction band, whose electrons may hold the barrier up", "in its cell the two crystals have mixed, so the interface isn't abrupt: the barrier there is that of the mixed layer found, and not of the contact's own crystal and face, and the interface energy includes the heat of that reaction, as far as this thin cell and short search let it go", "the calculated gap is 0.2 to 0.4 eV narrower than the measured one"]}, "run_times": ["structure search with the learned potential PET-MAD (93 atoms): 632 s on 16 vCPUs (AMD EPYC).", "r²SCAN relaxation in our DFT code (93 atoms): 189 s on 16 vCPUs (AMD EPYC).", "r²SCAN single point in our DFT code (93 atoms): 303 s on 16 vCPUs (AMD EPYC)."]}